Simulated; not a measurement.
{"formula": "Ba2GaTiSe5", "space_group": "Cmc2_1", "property": "effective masses", "method": {"name": "r²SCAN+rVV10 without spin–orbit coupling or phonons, as the bare bands' conductivity masses, averaged over each edge's carriers at 300 K", "program": "The DFT code and BoltzTraP2 26.3.1", "known_error": "We have no test on magnets or on bands as narrow as its holes', whose masses depend strongly on the functional, and whose real carriers often hop as small polarons."}, "notes": ["A carrier's mass is the harmonic mean over directions.", "The distance to the next band is the least at one k-point, among the states within 0.1 eV of the edge.", "The moments are held in their order, which a real crystal may have lost at 300 K. Another order, even of nearly the same energy, can halve or double a heavy mass.", "Values are capped at 50 mₑ. A heavier mass is only rough, and the interpolation's noise can make it far too light.", "Coordinates of k are in the reciprocal axes of the conventional cell.", "The remaining notes are on the crystal's structure and ground state.", "Without a U, the gap in r²SCAN+rVV10 of a compound with moments on an open d shell can be several times too narrow.", "r²SCAN+rVV10 can choose the wrong magnetic order, or give one to a crystal that really has none."], "caution": "Some of these results are doubtful; see the notes after them.", "values": {"electron_mass_mₑ": 0.37, "electron_masses_by_direction_mₑ": {"along a": 0.21, "along c": 0.42, "along b": 0.94}, "electron_density_of_states_mass_mₑ": 0.39, "effective_density_of_conduction_states_at_300_K_per_cm3": 6.1e+18, "conduction_bottom_at": "Γ", "distance_to_the_next_conduction_band_of_its_spin_eV": 0.35, "hole_mass_mₑ": 5.4, "hole_masses_by_direction_mₑ": {"along a": 1.8, "along c": "over 50", "along b": "over 50"}, "hole_density_of_states_mass_mₑ": 11, "effective_density_of_valence_states_at_300_K_per_cm3": 8.6e+20, "valence_top_at": "near k = (0.29, 1, 0.44)", "distance_to_the_next_valence_band_of_its_spin_eV": 1.07}, "structure": {"cell": {"a": 4.115, "b": 18.418, "c": 12.987}, "sites": [["Ba", "4a", 0, 0.1229, 0], ["Ba", "4a", 0, 0.1341, 0.3788], ["Ga", "4a", 0, 0.4381, 0.2563], ["Ti", "4a", 0, 0.2104, 0.6682], ["Se", "4a", 0, 0.054, 0.6502], ["Se", "4a", 0, 0.2957, 0.0424], ["Se", "4a", 0, 0.3104, 0.3091], ["Se", "4a", 0, 0.3442, 0.6861], ["Se", "4a", 0, 0.5012, 0.4137]], "relaxed_in": "r²SCAN+rVV10", "starting_structure": "a calculated one from the Alexandria database"}, "ground_state": {"method": "r²SCAN+rVV10", "program": "dft", "energy_above_hull_meV_per_atom": 27, "magnetic_order": "antiferromagnetic", "kind_of_order_is_decided_in_this_method": false}, "notes_on_the_results": {"notes": ["Holes, whose edge lies at a point near k = (0.29, 1, 0.44): 1.80 mₑ along a, 410 along c and 1700 along b, with a harmonic mean of 5.38. Their density-of-states mass, with all bands and valleys, is 10.6 mₑ. At the edge's own wavevector, the next band of its spin lies 1.47 eV lower. Among the states within 0.1 eV of the edge, that vertical distance falls to about 1.07 eV.", "HSE06 puts the valence top near k = (0.2, 0.5, 0.5), so the holes' masses may differ from these.", "The gap of these bands, 0.47 eV, is well under HSE06's, 1.77, but HSE06 can overstate the gaps of such compounds, so either may be the nearer.", "The real crystal may be a metal, without these band edges.", "The remaining notes are on the crystal's structure and ground state.", "The magnetic order is undecided, since the lowest states are too close to rank with confidence."]}, "run_times": {"this_property": ["r²SCAN+rVV10 single point with band energies, 7 runs (18 atoms, 80 k-points, spin-polarised): from 42 s (bands at 1 k-point) to 4.7 min (bands at 320 k-points) on 16 vCPUs (AMD EPYC), summing to 18 min.", "BoltzTraP2, band interpolation and Boltzmann transport (18 atoms, 8 bands, 477 irreducible k-points): 21 s on 4 vCPUs (AMD EPYC).", "Together these used 4.7 vCPU-hours."]}}